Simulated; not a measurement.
{"material": "WTe₂ on WSTe", "family": "stacked monolayers of transition-metal dichalcogenides", "design": {"first": "WSTe", "second": "WTe2"}, "what": "The band offsets of one monolayer on another. The barrier for an electron is the second sheet's conduction edge less the first's, and for a hole the first's valence edge less the second's. Where a sheet's two faces are of different elements, the one named last faces the other sheet. A polar sheet's free structure may be given either way up. No sheet's stability was tested. Structures are Cartesian, in Å.", "method": "Each free sheet is relaxed in r²SCAN+rVV10 within its structure type, after a rough relaxation in PBEsol. Its band edges against the vacuum are HSE06's, with r²SCAN's shift by spin–orbit coupling. A slightly strained common cell, relaxed in r²SCAN+rVV10, adds the dipole that joining makes. It stands for a twisted or incommensurate stack, on which the spacing and binding depend. The sheets' mixing of states and screening of each other are left out, as are excitons, and an alloy is one ordered cell. All is in VASP, without spin polarisation.", "check_against_measurements": {"summary": "Five measured barriers for electrons, all between dichalcogenides of Mo, W or Pt, were missed by 0.07 eV on average, and the difference between two that share a sheet by 0.13 eV, against 0.29 for predicting no change. Three are differences of excitons' energies that neglect their binding, so are probably too small (Baranowski 2017, Catanzaro 2023, Zhao 2024), one is converted from a valence offset (Li 2021, with Goryca 2019's gaps), and the only one from tunnelling spectra was missed by 0.26 eV (Zhang 2025). No polar sheet, no sheet of Zr, Hf or Pd, and no gap or binding energy was checked.", "properties": {"barrier for electrons": {"bar": "missed, with only five measured junctions and four independent changes, where it asks for six of each (their error in a change was 0.13 eV, against 0.29 for predicting none)", "least_change_taken_as_resolved": "0.3 eV"}}, "failed": {"barrier for holes": "an error in a change of 1.12 eV, against a bar of 0.35 and 1.07 for predicting no change, mostly through three doubtful measurements among nine"}}, "warnings": ["This is the prismatic form of WTe₂. The monolayer that is grown has the distorted 1T′ structure instead, with a far smaller gap (Tang et al., arXiv:1703.03151)."], "caution": "Some of these results are doubtful; see the notes after them.", "first": {"name": "WSTe", "formula": "WTeS", "structure_type": "trigonal prisms, like MoS₂", "edges_against_the_facing_vacuum_eV": {"r2SCAN": {"valence": -4.419, "conduction": -3.064}, "HSE06": {"valence": -4.64, "conduction": -2.903}, "HSE06_with_spin_orbit_shift": {"valence": -4.597, "conduction": -2.948}}, "edges_in_this_cell's_zone": ["0.06 Å⁻¹ from Γ", "K"], "gap_eV": 1.649, "least_direct_gap_eV": 1.746, "vacuum_rise_from_far_to_facing_side_eV": -1.481, "before_relaxing": {"symbols": ["S", "W", "Te"], "cell": [[3.1702, 0.0, 0.0], [-1.5851, 2.745474, 0.0], [0.0, 0.0, 17.635568]], "positions": [[0.0, 1.830316, 7.0], [0.0, 0.0, 8.583144], [0.0, 1.830316, 10.635568]]}, "relaxed": {"symbols": ["S", "W", "Te"], "cell": [[3.349885, 0.0, 0.0], [-1.674943, 2.901086, 0.0], [0.0, 0.0, 17.371237]], "positions": [[-0.0, 1.934057, 7.0], [-0.0, 0.0, 8.476005], [-0.0, 1.934057, 10.371237]]}}, "second": {"name": "WTe2", "formula": "WTe2", "structure_type": "trigonal prisms, like MoS₂", "edges_against_the_facing_vacuum_eV": {"r2SCAN": {"valence": -4.834, "conduction": -3.668}, "HSE06": {"valence": -4.999, "conduction": -3.532}, "HSE06_with_spin_orbit_shift": {"valence": -4.718, "conduction": -3.578}}, "edges_in_this_cell's_zone": ["K", "K"], "gap_eV": 1.139, "least_direct_gap_eV": 1.139, "vacuum_rise_from_far_to_facing_side_eV": -0.0, "before_relaxing": {"symbols": ["Te", "W", "Te"], "cell": [[3.6025, 0.0, 0.0], [-1.80125, 3.119857, 0.0], [0.0, 0.0, 17.598054]], "positions": [[-0.0, 2.079904, 7.0], [0.0, 0.0, 8.799027], [-0.0, 2.079904, 10.598054]]}, "relaxed": {"symbols": ["Te", "W", "Te"], "cell": [[3.541878, 0.0, 0.0], [-1.770939, 3.067357, 0.0], [0.0, 0.0, 17.598324]], "positions": [[-0.0, 2.044904, 7.0], [-0.0, 0.0, 8.799162], [-0.0, 2.044904, 10.598324]]}}, "alignment": "type II, with electrons in WTe₂ and holes in WSTe, 1.06 eV apart", "barriers_from_first_into_second_eV": {"electron": -0.585, "hole": 0.075}, "stack": {"principal_strains": [[0.0079, 0.0079], [-0.0078, -0.0078]], "spacing_A": 3.94, "rigid_binding_meV_per_A2": 17.76, "rise_of_second_sheet_by_the_dipole_eV": 0.046, "before_relaxing": {"symbols": ["S", "W", "Te", "S", "W", "Te", "S", "W", "Te", "S", "W", "Te", "S", "W", "Te", "S", "W", "Te", "S", "W", "Te", "S", "W", "Te", "S", "W", "Te", "S", "W", "Te", "S", "W", "Te", "S", "W", "Te", "S", "W", "Te", "Te", "W", "Te", "Te", "W", "Te", "Te", "W", "Te", "Te", "W", "Te", "Te", "W", "Te", "Te", "W", "Te", "Te", "W", "Te", "Te", "W", "Te", "Te", "W", "Te", "Te", "W", "Te", "Te", "W", "Te", "Te", "W", "Te"], "cell": [[12.174181, 0.0, 0.0], [-6.087092, 10.543149, 0.0], [0.0, 0.0, 24.551561]], "positions": [[-1.404715, 8.380452, 7.0], [-2.809428, 9.732138, 8.476005], [-1.404715, 8.380452, 10.371237], [1.872949, 7.569441, 7.0], [0.468236, 8.921126, 8.476005], [1.872949, 7.569441, 10.371237], [5.150613, 6.758429, 7.0], [3.7459, 8.110115, 8.476005], [5.150613, 6.758429, 10.371237], [8.428277, 5.947418, 7.0], [7.023564, 7.299103, 8.476005], [8.428277, 5.947418, 10.371237], [-0.468239, 5.136406, 7.0], [-1.872952, 6.488092, 8.476005], [-0.468239, 5.136406, 10.371237], [2.809425, 4.325395, 7.0], [1.404712, 5.67708, 8.476005], [2.809425, 4.325395, 10.371237], [6.087089, 3.514383, 7.0], [4.682376, 4.866069, 8.476005], [6.087089, 3.514383, 10.371237], [9.364753, 2.703372, 7.0], [7.96004, 4.055057, 8.476005], [9.364753, 2.703372, 10.371237], [0.468237, 1.89236, 7.0], [-0.936476, 3.244046, 8.476005], [0.468237, 1.89236, 10.371237], [3.745901, 1.081349, 7.0], [2.341188, 2.433034, 8.476005], [3.745901, 1.081349, 10.371237], [7.023565, 0.270337, 7.0], [5.618852, 1.622023, 8.476005], [7.023565, 0.270337, 10.371237], [4.214137, 10.002475, 7.0], [8.896516, 0.811011, 8.476005], [4.214137, 10.002475, 10.371237], [-4.682379, 9.191464, 7.0], [0.0, 0.0, 8.476005], [-4.682379, 9.191464, 10.371237], [4.368059, 7.198767, 17.551561], [3.353544, 8.955958, 15.752399], [4.368059, 7.198767, 13.953237], [7.411604, 5.441575, 17.551561], [6.397089, 7.198766, 15.752399], [7.411604, 5.441575, 13.953237], [-1.719032, 7.198767, 17.551561], [-2.733547, 8.955958, 15.752399], [-1.719032, 7.198767, 13.953237], [1.324514, 5.441575, 17.551561], [0.309999, 7.198766, 15.752399], [1.324514, 5.441575, 13.953237], [4.368059, 3.684384, 17.551561], [3.353544, 5.441575, 15.752399], [4.368059, 3.684384, 13.953237], [7.411605, 1.927192, 17.551561], [6.39709, 3.684383, 15.752399], [7.411605, 1.927192, 13.953237], [10.45515, 0.170001, 17.551561], [9.440635, 1.927192, 15.752399], [10.45515, 0.170001, 13.953237], [-1.719031, 3.684384, 17.551561], [-2.733546, 5.441575, 15.752399], [-1.719031, 3.684384, 13.953237], [1.324514, 1.927192, 17.551561], [0.309999, 3.684383, 15.752399], [1.324514, 1.927192, 13.953237], [4.36806, 0.170001, 17.551561], [3.353545, 1.927192, 15.752399], [4.36806, 0.170001, 13.953237], [1.324513, 8.955958, 17.551561], [6.39709, 0.17, 15.752399], [1.324513, 8.955958, 13.953237], [-4.762577, 8.955958, 17.551561], [0.31, 0.17, 15.752399], [-4.762577, 8.955958, 13.953237]]}, "relaxed": {"symbols": ["S", "W", "Te", "S", "W", "Te", "S", "W", "Te", "S", "W", "Te", "S", "W", "Te", "S", "W", "Te", "S", "W", "Te", "S", "W", "Te", "S", "W", "Te", "S", "W", "Te", "S", "W", "Te", "S", "W", "Te", "S", "W", "Te", "Te", "W", "Te", "Te", "W", "Te", "Te", "W", "Te", "Te", "W", "Te", "Te", "W", "Te", "Te", "W", "Te", "Te", "W", "Te", "Te", "W", "Te", "Te", "W", "Te", "Te", "W", "Te", "Te", "W", "Te", "Te", "W", "Te"], "cell": [[12.174181, 0.0, 0.0], [-6.087092, 10.543149, 0.0], [0.0, 0.0, 24.915178]], "positions": [[-1.403813, 8.379588, 7.000213], [-2.808886, 9.733476, 8.466398], [-1.403892, 8.383396, 10.354245], [1.871495, 7.569269, 7.000454], [0.468462, 8.921349, 8.468555], [1.873934, 7.567148, 10.355988], [5.150511, 6.758084, 7.000546], [3.745985, 8.108576, 8.466816], [5.154014, 6.756829, 10.351646], [8.429134, 5.947713, 7.000199], [7.024875, 7.298966, 8.466189], [8.43184, 5.949224, 10.35365], [-0.467799, 5.137669, 7.000591], [-1.872299, 6.488659, 8.468055], [-0.468576, 5.137044, 10.35697], [2.808773, 4.325808, 7.000578], [1.404753, 5.676821, 8.468571], [2.808306, 4.325708, 10.356392], [6.087222, 3.514312, 7.001447], [4.682309, 4.865647, 8.468352], [6.088088, 3.514896, 10.357059], [9.364502, 2.703526, 7.000969], [7.960709, 4.05538, 8.468849], [9.363832, 2.701793, 10.355747], [0.468276, 1.892912, 7.00055], [-0.93767, 3.244401, 8.467797], [0.463964, 1.892307, 10.351571], [3.746213, 1.081525, 7.000705], [2.340074, 2.434005, 8.467578], [3.74321, 1.084506, 10.353351], [7.023433, 0.269643, 7.00046], [5.618849, 1.622064, 8.46901], [7.022669, 0.269278, 10.356631], [4.213307, 10.002384, 7.000365], [8.895723, 0.810114, 8.468087], [4.213501, 9.998129, 10.350384], [-4.682066, 9.191105, 7.0], [-0.0008, -3e-06, 8.466416], [-4.681813, 9.193378, 10.347032], [4.367994, 7.198794, 17.914896], [3.352596, 8.956302, 16.104744], [4.364622, 7.200684, 14.29561], [7.411863, 5.441567, 17.914416], [6.39567, 7.198293, 16.105325], [7.408458, 5.439171, 14.294073], [-1.719003, 7.198701, 17.914698], [-2.73284, 8.954293, 16.105044], [-1.720133, 7.195306, 14.292939], [1.324739, 5.441516, 17.914144], [0.309704, 7.199002, 16.103057], [1.324959, 5.442069, 14.29067], [4.367849, 3.684428, 17.914635], [3.353474, 5.441613, 16.103664], [4.368843, 3.684122, 14.291901], [7.411655, 1.927147, 17.914635], [6.396575, 3.68335, 16.104786], [7.411521, 1.928132, 14.291335], [10.455506, 0.169915, 17.91463], [9.440295, 1.928706, 16.104763], [10.455444, 0.173911, 14.297219], [-1.719008, 3.684453, 17.914634], [-2.733366, 5.440963, 16.103933], [-1.718089, 3.68499, 14.292173], [1.324508, 1.927166, 17.914916], [0.310561, 3.684372, 16.103821], [1.328963, 1.927388, 14.29596], [4.368275, 0.169772, 17.914432], [3.354675, 1.927267, 16.10477], [4.370282, 0.167533, 14.294261], [1.32443, 8.955851, 17.914625], [6.398111, 0.170215, 16.104246], [1.323347, 8.958028, 14.292087], [-4.762694, 8.955965, 17.915178], [0.311023, 0.170746, 16.105441], [-4.763081, 8.95435, 14.300328]]}}, "notes_on_the_results": {"warnings": ["One barrier is too near zero for this method to settle the type of alignment."]}, "run_times": ["r²SCAN+rVV10 relaxation of a free sheet in VASP, on 10×10 k-points (3 atoms): 247 s on 16 vCPUs (Intel Xeon).", "r²SCAN and HSE06 bands of a free sheet in VASP, on 18×18 k-points, 2 runs (3 atoms): 364 to 421 s each on 16 vCPUs (AMD EPYC).", "r²SCAN bands of a free sheet with spin–orbit coupling in VASP, on 36×36 k-points, 2 runs (3 atoms): 406 to 452 s each on 16 vCPUs (AMD EPYC, Intel Xeon).", "r²SCAN+rVV10 relaxation of a free sheet in VASP, on 9×9 k-points (3 atoms): 290 s on 16 vCPUs (Intel Xeon).", "r²SCAN+rVV10 search for the stack's spacing in VASP, on 2×2 k-points (75 atoms): 2,288 s on 60 vCPUs (AMD EPYC).", "r²SCAN+rVV10 relaxation of the stack in VASP, on 2×2 k-points (75 atoms): 1,258 s on 60 vCPUs (AMD EPYC).", "r²SCAN+rVV10 energy and dipole of the stack in VASP, on 2×2 k-points (75 atoms): 807 s on 60 vCPUs (AMD EPYC).", "r²SCAN+rVV10 energy and dipole of the stack's lower sheet in VASP, on 2×2 k-points (39 atoms): 252 s on 60 vCPUs (Intel Xeon).", "r²SCAN+rVV10 energy and dipole of the stack's upper sheet in VASP, on 2×2 k-points (36 atoms): 587 s on 60 vCPUs (AMD EPYC)."]}